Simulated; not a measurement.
{"material": "amorphous SiO₂/largely crystalline HfO₂ with an oxide layer of 50% Mg and 50% Tm, at 3.6×10¹⁴ cations/cm²", "family": "thinner and thicker dipole layers between amorphous silica and largely crystalline hafnia", "design": {"dopant": "Mg", "codopant": "Tm", "share": 50, "cations": 4}, "added_cations_1e14_per_cm2": {"Mg": 1.81, "Tm": 1.81}, "method": "Learned potentials made this structure. NEP89 quenched the two films, and PET-MAD relaxed them, and then, with every mass set to 25 u, melted the middle of the stack at 5000 K, held it at 3200 K for 4.5 ps, cooled it to 1400 K in 9 ps and then to 100 K, and relaxed it. r²SCAN in our DFT code at 500 eV (PAW, Γ point, dipole correction) then relaxed it for up to 12 steps, towards 0.12 eV/Å. Atoms tagged 0 stayed where the potentials put them, and those tagged 2 moved as one body. The undoped stacks' and crystalline oxides' values were calculated beforehand in our DFT code, with the same PAW files. A threshold shift is the vacuum step of a blank, which is the same stack with a layer of HfO₂, less this stack's. The learned potential is poor for open 4f shells, so it melted Lu in place of Tm, and only the DFT relaxation tells the two apart. There Tm is trivalent, with its 4f electrons held in the core, so their levels are left out of the gap. The blank's layer has as many cations as this one. What HSE06 adds to the blank is taken from a blank with eight. No cell was tested for whether bonds still join the silica to the hafnia.", "check_against_measurements": "At this dose the method failed its check. With La, Al and Y, mean shifts from the blank were 0.165 V off, where predicting no shift gives 0.166, though the three came out in the measured order. From the stack with no layer, which wasn't the check's zero, they were 0.05 V off. The measured values were interpolated or scaled from other doses, and the other elements and quantities are unchecked at this one. Measured with Mg alone, in other stacks: −0.2 V (Ritzenthaler et al., ICICDT 2015) and −0.5 V (Sato et al., VLSI Symposium 2008), both at unknown doses. No measured shift was compared for Tm.", "limits": "There is no silicon channel, gate metal or fixed charge, and the layer was put at the interface by hand. The potentials have no explicit long-range electrostatics. PET-MAD's energies favour large dipoles more than r²SCAN's do, so it probably exaggerates differences between layers. The slab's free faces can set its gap. The melt's height is fixed by an assumed volume for each oxide, which the added thickness mostly repeats.", "note": "This is one small glass. Its step scatters from glass to glass by 0.6 to 1.2 V, depending on the layer, so only the mean of many is a prediction. A state's shares are as our DFT code divides it among the atoms, and another division would give other shares.", "caution": "Some of these results are doubtful; see the notes after them.", "zero_of_the_shifts": "The blank only adds HfO₂ to HfO₂, which should shift nothing, yet its vacuum step lies 0.21 ± 0.05 V from that of the stack with no layer, for an unknown cause. So the zero of these shifts is unsure by about that much, and those from the blank were mostly more negative than the measured ones.", "threshold_shift_of_all_cells_V": {"mean": -0.26, "standard_error": 0.084, "cells": 127, "mean_from_the_stack_with_no_layer": -0.047}, "r2SCAN": {"vacuum_step_hafnia_less_silica_eV": -0.704, "slab_gap_eV": 4.064, "highest_filled_state_shares": {"O": 0.95, "Si": 0.0, "Hf": 0.05, "Tm": 0.0, "Mg": 0.0}, "lowest_empty_state_shares": {"O": 0.51, "Si": 0.07, "Hf": 0.04, "Tm": 0.37, "Mg": 0.01}, "threshold_shift_V": -0.67, "largest_force_left_eV_per_angstrom": 0.1, "dopants": {"Mg": {"effective_coordination_number": 4.57, "oxygen_bond_angstrom": 2.073, "share_of_its_oxygens_on_Si": 0.78, "share_of_its_oxygens_on_Hf": 0.78}, "Tm": {"effective_coordination_number": 3.93, "oxygen_bond_angstrom": 2.134, "share_of_its_oxygens_on_Si": 0.78, "share_of_its_oxygens_on_Hf": 0.44}}, "Si_O_Si_bridges": 39, "oxygens_on_one_Si": 18, "O_O_bonds": 0}, "structure_from_the_learned_potentials": {"cell_angstrom": [10.5, 10.5, 28.0], "elements": "O O O O Si O Si O O O O O Si O O Si Si Si O Si Si O O O Si O Si O O Si O O O Si O O O O O Si Si O O Si O O O O O Si Si O O O O O O Si Si O Si O O O Si Si O O Si O O Si O Hf Hf O O O O O O O O O O O O Hf O O Hf Hf O O O Hf Hf O O Hf O Hf Hf O Hf Hf Hf Hf O O Hf O Hf O O O O O O O O O O Hf O O O O Hf Hf Hf Hf O O O O Hf O Hf O O Hf O O O O Tm O O Mg Tm Mg O", "tags": "010011110010000101000110111100010010000011101100100010111111000110101101212112222211122112221222111211121121112222121111211121222112122222212111111111111", "positions_angstrom": [[7.958, 3.794, 7.851], [6.203, 8.386, 10.191], [5.118, 6.359, 5.551], [9.864, 5.05, 6.3], [2.877, 9.706, 9.778], [0.648, 2.887, 9.923], [3.086, 4.556, 11.3], [7.958, 9.137, 11.943], [9.252, 0.925, 8.002], [0.346, 1.408, 5.869], [8.264, 7.704, 14.522], [6.62, 9.999, 7.865], [1.799, 3.466, 8.813], [5.679, 4.941, 7.64], [5.818, 0.955, 5.692], [4.067, 7.75, 14.868], [1.825, 1.175, 6.547], [7.324, 7.835, 11.267], [1.164, 7.209, 6.758], [4.845, 2.131, 6.243], [5.746, 4.946, 6.007], [6.486, 3.348, 9.893], [6.118, 1.874, 11.974], [1.703, 10.051, 6.552], [0.822, 1.372, 10.691], [4.33, 3.89, 12.112], [7.968, 6.288, 13.65], [5.947, 3.323, 14.226], [5.318, 7.782, 7.881], [0.31, 5.913, 7.332], [3.46, 8.271, 6.206], [1.821, 4.367, 12.36], [8.858, 8.914, 9.031], [5.643, 9.071, 8.814], [2.792, 8.728, 11.078], [2.117, 8.838, 8.631], [7.311, 4.863, 5.542], [4.976, 3.59, 5.491], [1.847, 2.175, 7.835], [2.095, 8.552, 7.033], [9.603, 7.559, 9.593], [0.018, 9.879, 13.902], [7.586, 0.807, 10.008], [9.296, 1.217, 6.373], [7.026, 5.683, 14.871], [3.02, 3.794, 9.826], [4.357, 10.012, 9.132], [9.771, 6.56, 8.357], [8.462, 6.915, 10.52], [6.4, 3.652, 8.324], [5.002, 7.804, 6.281], [8.697, 2.614, 5.797], [0.546, 7.543, 10.336], [8.28, 0.032, 5.823], [10.144, 0.333, 10.341], [8.538, 2.8, 11.453], [2.949, 6.136, 10.875], [8.888, 0.071, 9.335], [7.21, 2.192, 10.817], [1.329, 7.051, 12.706], [6.719, 10.214, 6.228], [3.318, 1.574, 5.969], [5.481, 2.404, 7.753], [0.787, 1.89, 12.221], [1.415, 2.548, 16.128], [8.514, 4.124, 6.354], [2.205, 0.632, 10.209], [6.064, 8.851, 5.603], [5.135, 2.705, 12.982], [6.95, 6.729, 12.432], [1.253, 4.799, 8.064], [1.9, 7.366, 11.247], [6.248, 2.458, 20.686], [9.162, 9.627, 18.296], [7.713, 2.455, 22.078], [1.191, 7.305, 15.38], [10.04, 4.217, 18.915], [0.995, 5.958, 20.689], [0.995, 9.462, 20.685], [0.998, 2.461, 20.695], [8.971, 9.471, 20.488], [3.759, 7.712, 22.444], [9.685, 6.151, 16.898], [9.244, 5.37, 13.239], [3.546, 6.357, 14.224], [6.565, 4.203, 22.508], [3.722, 9.472, 20.489], [1.239, 9.628, 15.311], [4.051, 1.595, 13.524], [3.757, 4.21, 22.455], [5.135, 7.706, 20.979], [7.718, 5.955, 22.077], [10.241, 9.259, 16.672], [1.32, 7.71, 22.497], [8.973, 2.459, 20.496], [5.129, 0.708, 20.978], [1.69, 5.801, 14.174], [6.731, 6.099, 17.455], [7.884, 3.769, 17.481], [10.379, 0.711, 20.98], [4.793, 0.684, 18.828], [6.719, 7.511, 15.994], [3.906, 9.364, 18.225], [6.57, 7.706, 22.504], [6.278, 4.119, 16.037], [6.48, 0.434, 16.752], [7.718, 9.46, 22.074], [4.201, 2.555, 18.233], [10.314, 0.689, 18.877], [3.124, 9.056, 14.574], [2.467, 5.958, 22.074], [6.245, 9.457, 20.689], [2.466, 2.459, 22.083], [9.005, 4.21, 22.452], [2.156, 8.98, 17.487], [1.313, 0.708, 22.507], [4.688, 10.107, 16.513], [4.495, 4.648, 16.535], [2.292, 6.1, 17.903], [2.469, 2.61, 17.367], [9.004, 0.707, 22.453], [10.01, 7.792, 18.887], [4.957, 4.237, 18.939], [8.588, 5.533, 18.311], [6.562, 0.708, 22.503], [1.741, 1.151, 15.294], [3.755, 0.711, 22.451], [1.317, 4.212, 22.509], [10.382, 7.711, 20.976], [9.316, 2.431, 18.278], [0.816, 7.283, 17.37], [10.381, 4.207, 20.983], [6.881, 0.263, 14.86], [8.972, 5.961, 20.492], [9.009, 7.712, 22.445], [3.725, 5.956, 20.492], [2.466, 9.463, 22.073], [3.722, 2.463, 20.497], [5.13, 4.204, 20.983], [4.52, 7.394, 16.428], [6.246, 5.954, 20.692], [4.223, 5.968, 18.069], [4.877, 7.763, 18.879], [7.407, 8.989, 17.185], [5.533, 8.321, 14.42], [5.663, 2.28, 16.851], [8.483, 9.695, 13.806], [1.623, 3.723, 14.962], [10.405, 2.49, 16.648], [4.756, 10.365, 14.41], [10.135, 3.876, 11.956], [2.174, 2.224, 13.568], [7.962, 0.874, 18.025]]}, "structure_after_r2SCAN": {"cell_angstrom": [10.5, 10.5, 28.0], "elements": "O O O O Si O Si O O O O O Si O O Si Si Si O Si Si O O O Si O Si O O Si O O O Si O O O O O Si Si O O Si O O O O O Si Si O O O O O O Si Si O Si O O O Si Si O O Si O O Si O Hf Hf O O O O O O O O O O O O Hf O O Hf Hf O O O Hf Hf O O Hf O Hf Hf O Hf Hf Hf Hf O O Hf O Hf O O O O O O O O O O Hf O O O O Hf Hf Hf Hf O O O O Hf O Hf O O Hf O O O O Tm O O Mg Tm Mg O", "tags": "010011110010000101000110111100010010000011101100100010111111000110101101212112222211122112221222111211121121112222121111211121222112122222212111111111111", "positions_angstrom": [[7.958, 3.794, 7.851], [6.2, 8.375, 10.176], [5.118, 6.359, 5.551], [9.864, 5.05, 6.3], [2.873, 9.718, 9.776], [0.638, 2.89, 9.905], [3.063, 4.606, 11.263], [7.942, 9.15, 11.901], [9.252, 0.925, 8.002], [0.346, 1.408, 5.869], [8.163, 7.809, 14.46], [6.62, 9.999, 7.865], [1.799, 3.466, 8.813], [5.679, 4.941, 7.64], [5.818, 0.955, 5.692], [3.93, 7.824, 14.669], [1.825, 1.175, 6.547], [7.326, 7.833, 11.246], [1.164, 7.209, 6.758], [4.845, 2.131, 6.243], [5.746, 4.946, 6.007], [6.49, 3.371, 9.892], [6.054, 1.881, 11.931], [1.703, 10.051, 6.552], [0.805, 1.382, 10.68], [4.331, 3.972, 12.052], [7.94, 6.359, 13.648], [5.908, 3.404, 14.137], [5.318, 7.782, 7.881], [0.31, 5.913, 7.332], [3.46, 8.271, 6.206], [1.794, 4.381, 12.294], [8.858, 8.914, 9.031], [5.643, 9.071, 8.814], [2.783, 8.752, 11.083], [2.117, 8.838, 8.631], [7.311, 4.863, 5.542], [4.976, 3.59, 5.491], [1.847, 2.175, 7.835], [2.095, 8.552, 7.033], [9.599, 7.569, 9.577], [-0.066, 9.989, 13.756], [7.569, 0.821, 9.993], [9.296, 1.217, 6.373], [6.955, 5.768, 14.829], [3.02, 3.812, 9.807], [4.357, 10.012, 9.132], [9.771, 6.56, 8.357], [8.485, 6.916, 10.523], [6.4, 3.652, 8.324], [5.002, 7.804, 6.281], [8.697, 2.614, 5.797], [0.56, 7.612, 10.246], [8.28, 0.032, 5.823], [10.128, 0.344, 10.334], [8.497, 2.792, 11.486], [2.912, 6.176, 10.824], [8.873, 0.072, 9.334], [7.181, 2.195, 10.808], [1.171, 7.055, 12.588], [6.719, 10.214, 6.228], [3.318, 1.574, 5.969], [5.481, 2.404, 7.753], [0.752, 1.913, 12.2], [1.181, 2.651, 16.01], [8.514, 4.124, 6.354], [2.191, 0.643, 10.197], [6.064, 8.851, 5.603], [5.09, 2.765, 12.914], [6.938, 6.726, 12.393], [1.253, 4.799, 8.064], [1.865, 7.398, 11.195], [5.993, 2.636, 20.526], [8.962, 9.787, 18.125], [7.458, 2.634, 21.919], [1.021, 7.431, 15.248], [9.818, 4.38, 18.75], [0.74, 6.137, 20.53], [0.741, 9.641, 20.526], [0.743, 2.64, 20.536], [8.716, 9.65, 20.329], [3.504, 7.89, 22.285], [9.46, 6.297, 16.741], [9.249, 5.45, 13.295], [3.371, 6.443, 14.039], [6.31, 4.382, 22.348], [3.468, 9.651, 20.33], [1.125, 9.733, 15.183], [3.975, 1.69, 13.451], [3.503, 4.388, 22.296], [4.88, 7.885, 20.82], [7.463, 6.133, 21.918], [10.045, 9.412, 16.496], [1.066, 7.889, 22.338], [8.719, 2.637, 20.337], [4.874, 0.887, 20.818], [1.509, 5.892, 14.108], [6.496, 6.236, 17.348], [7.669, 3.917, 17.352], [10.124, 0.89, 20.821], [4.549, 0.87, 18.67], [6.542, 7.627, 15.87], [3.645, 9.558, 18.123], [6.316, 7.884, 22.344], [6.086, 4.234, 15.951], [6.258, 0.558, 16.636], [7.463, 9.638, 21.915], [3.957, 2.742, 18.067], [10.102, 0.854, 18.717], [2.987, 9.139, 14.41], [2.213, 6.137, 21.915], [5.99, 9.636, 20.53], [2.211, 2.638, 21.924], [8.75, 4.388, 22.292], [1.944, 9.118, 17.308], [1.059, 0.886, 22.348], [4.51, 10.155, 16.392], [4.266, 4.73, 16.396], [2.083, 6.251, 17.714], [2.177, 2.77, 17.288], [8.75, 0.886, 22.294], [9.771, 7.941, 18.723], [4.726, 4.407, 18.785], [8.374, 5.704, 18.175], [6.307, 0.887, 22.344], [1.612, 1.268, 15.21], [3.501, 0.89, 22.292], [1.062, 4.39, 22.35], [10.128, 7.889, 20.816], [9.099, 2.589, 18.121], [0.589, 7.421, 17.218], [10.127, 4.386, 20.824], [6.698, 0.376, 14.76], [8.717, 6.139, 20.332], [8.755, 7.89, 22.286], [3.47, 6.134, 20.332], [2.212, 9.641, 21.914], [3.468, 2.642, 20.338], [4.875, 4.383, 20.824], [4.386, 7.431, 16.21], [5.992, 6.132, 20.533], [4.015, 6.128, 17.894], [4.62, 7.95, 18.698], [7.226, 9.117, 17.044], [5.399, 8.4, 14.229], [5.444, 2.403, 16.719], [8.389, 9.816, 13.76], [1.403, 3.819, 14.842], [10.141, 2.578, 16.442], [4.644, 10.424, 14.264], [10.094, 3.882, 11.996], [2.126, 2.341, 13.513], [7.757, 1.026, 17.872]]}, "notes_on_the_results": {"known_limit": "Where our DFT code holds a lanthanide's 4f shell in the core, it uses pslibrary's PAW files with an added f projector. That projector was set by agreement with VASP, so a repeat in VASP isn't wholly independent. "}, "run_times": ["melt and quench of 2 cells with the learned potential PET-MAD, 64 runs (153 atoms): 1,889 to 3,567 s each on 4 vCPUs (AMD EPYC, Intel Xeon).", "r²SCAN relaxation in our DFT code, 128 runs (153 atoms): 100 to 646 s each on 16 vCPUs (AMD EPYC, Intel Xeon).", "HSE06 single point in our DFT code, 4 runs (153 atoms): 414 to 759 s each on 16 vCPUs (AMD EPYC)."]}